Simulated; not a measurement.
{"formula": "Cs2TeS", "space_group": "Pnma", "property": "relaxed structure and formation energy", "method": {"name": "r²SCAN+rVV10", "program": "dft"}, "notes": ["The values with spin–orbit coupling rest on a further run, with no atom moved. All the others leave it out.", "The hull is built from a list of measured and predicted phases of these elements, in the same method. Most of those were relaxed by a learned potential and then loosely by DFT, which in a few left the potential's cell as it was.", "The formation energy is relative to bcc Cs, trigonal Te and orthorhombic S₈.", "Our list of phases has no other structure of this formula, so none was compared.", "The gap in r²SCAN+rVV10 is typically 20 to 30% too narrow, by our tests."], "values": {"formation_energy_eV_per_atom": -1.133, "energy_above_hull_meV_per_atom": 0, "cohesive_energy_eV_per_atom": 2.92, "band_gap_eV": 2.17, "gap_is_direct": false, "least_direct_gap_eV": 2.22, "density_g_per_cm3": 4.39, "volume_Å3_per_atom": 40.23, "magnetic_order": "none", "formation_energy_with_spin_orbit_eV_per_atom": -1.133, "band_gap_with_spin_orbit_eV": 2.12, "least_direct_gap_with_spin_orbit_eV": 2.14, "dimensions_of_bonding": 3, "is_polar": false, "nearest_neighbours_Å": {"Te–S": 2.52, "Cs–S": 3.44}, "neighbours": {"Cs": "3 S (1 at 3.44, 1 at 3.51 and 1 at 3.53 Å), 4 Te at 3.82 to 4.02 Å and 2 Cs at 3.95 and 4.00 Å", "Te": "1 S at 2.52 Å and 8 Cs at 3.82 to 4.02 Å", "S": "1 Te at 2.52 Å and 6 Cs (2 at 3.44, 2 at 3.51 and 2 at 3.53 Å)"}, "lowest_mixture_of_other_formulas": [{"formula": "Cs3TeS", "space_group": "P-6", "share_of_atoms": 0.417, "formation_energy_eV_per_atom": -1.237, "structure_is_by_analogy": true}, {"formula": "Cs2TeS2", "space_group": "Cmc2_1", "share_of_atoms": 0.417, "formation_energy_eV_per_atom": -1.043, "structure_is_from": "OQMD"}, {"formula": "Cs2Te2", "space_group": "Pbam", "share_of_atoms": 0.167, "formation_energy_eV_per_atom": -1.103, "structure_is_from": "the Materials Project"}], "energy_above_that_mixture_meV_per_atom": 0}, "structure": {"cell": {"a": 9.411, "b": 10.055, "c": 6.801}, "sites": [["Cs", "8d", 0.1172, 0.0536, 0.2321], ["Te", "4c", 0.1391, 0.25, 0.719], ["S", "4c", 0.3564, 0.25, 0.5015]], "relaxed_in": "r²SCAN+rVV10", "before_relaxation": {"source": "a calculated one from the Alexandria database", "space_group": "Pnma", "cell": {"a": 9.549, "b": 10.185, "c": 6.979}, "sites": [["Cs", "8d", 0.1195, 0.0537, 0.2352], ["Te", "4c", 0.1357, 0.25, 0.7222], ["S", "4c", 0.3585, 0.25, 0.5148]]}}, "notes_on_the_results": {"notes": ["DFT reaches this structure both by itself and after a learned potential has taken the relaxation's first steps. No distortion of lower symmetry was looked for, except any that an order of spins or orbitals brings, so the crystal may be unstable against one.", "No moments survive from a start with parallel spins.", "The band gap is indirect, from a point near k = (0, 0, 0.33) to Γ. The least direct gap lies at Γ. Here k is in the reciprocal axes of the conventional cell."], "on_the_method": {"known_error": "On compounds with a large volume per atom in our tests, it missed measured formation enthalpies by 0.06 eV per atom and volumes by 1.7% on average. Its competing phases and elements may have used any of our builds. Put on one zero, their energies agreed within 0.13 meV per atom in nine of ten, but about one magnetic run in fifty ended in another state."}}, "run_times": {"relaxation_and_ground_state": ["The learned potential PET-MAD, first guess at the structure, which DFT may not use (16 atoms): 8 s on 4 vCPUs (AMD EPYC).", "r²SCAN+rVV10 single point, 3 runs (16 atoms): from 14 s (12 k-points) to 46 s (16 k-points, spin-polarised) on 4 vCPUs (Intel Xeon), summing to 1.7 min.", "r²SCAN+rVV10 relaxation, 3 runs (16 atoms): from 13 s (12 k-points, 5 steps) to 22 s (16 k-points, 8 steps) on 16 vCPUs (Intel Xeon), summing to 51 s.", "r²SCAN+rVV10 single point with band energies, 2 runs (16 atoms, 16 k-points): 9 s (bands at 13 k-points) and 18 s (bands at 41 k-points) on 16 vCPUs (Intel Xeon).", "r²SCAN+rVV10 single point with band energies, 2 runs (16 atoms, 16 k-points, bands at 7 k-points): 27 to 28 s each on 4 vCPUs (Intel Xeon).", "r²SCAN+rVV10+SOC single point with band energies (16 atoms, 12 k-points, bands at 14 k-points): 14 s on 16 vCPUs (Intel Xeon).", "Together these used 36 vCPU-minutes."]}}